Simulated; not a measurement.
{"material": "amorphous W₅₃Pt₂₄Si₁₈Ni₅", "family": "amorphous metals", "design": {"base": "W", "second": "Si", "second_percent": 18, "third": "Ni", "third_percent": 5, "fourth": "Pt", "fourth_percent": 24}, "nominal_atomic_percent": {"Ni": 5.0, "Pt": 24.0, "Si": 18.0, "W": 53.0}, "method": "One cell of this glass, which learned potentials quenched from the melt and DFT then relaxed. One cell's values scatter about the glass's. So fast a quench leaves more disorder than a real glass has, and the composition may really crystallise or unmix. VASP then calculated the cells in r²SCAN at one k-point, without spin. A cell counts as relaxed if no force is over 0.15 eV/Å. For the moduli, our DFT code relaxed the atoms of this cell further, to a tolerance of 0.01 eV/Å, in r²SCAN at one k-point, at VASP's volume and with spin treated as in VASP. No atom moved by more than 0.02 Å. Our DFT code then relaxed the atoms again under each of six strains, at ±1%. A cell gives no moduli if an atom then moves by over 0.15 Å. One k-point is coarse for a metal, so a finer mesh could move the moduli either way. The moduli are Voigt's averages, an upper bound. Neighbours are counted within the mean of their solid-angle shells, and their means are over the atoms. The mean bond length averages each kind of bond's median. The formation energy is from the elements' crystals and molecules, whose runs had their own cutoff and k-meshes, with no correction.", "check_against_measurements": {"summary": "Against measurements on amorphous metals, this method's mean error, and its root-mean-square error in a change, were: density 3% high and 9% (31 cases); Young's modulus 9% low and 17% (58 cases, and 2 with no value). Over amorphous materials of all sorts, they were 1% high and 2% for 50 bond lengths, and 1% high and 13% for 53 coordination numbers. No formation energy or thermal conductivity was compared. Magnetisations were compared almost only for alloys rich in Fe, Co and Ni. The spins start parallel, so a dilute alloy can keep a moment here and really be no ferromagnet, as Co₄₅Y₅₅ did, with 0.12 T. Moduli for which DFT relaxed the atoms under strain, as here, weren't compared with measurements. In those that were, a learned potential proposed how the atoms shift, which relaxes them less fully, and so gives stiffer values. So this record's method is probably further below measured moduli, on average, than that comparison shows.", "properties": {"density": {"bar": "missed, with an error in a change of 9%, against a bar of 5.5% and 80% for predicting no change", "least_change_taken_as_resolved": "10%"}, "Young's modulus": {"bar": "unchecked", "least_change_taken_as_resolved": "22%"}}}, "atoms_in_the_cell": {"Ni": 5, "Pt": 24, "Si": 18, "W": 53}, "density_g_per_cm3": 16.695, "youngs_modulus_gpa": 171.839, "mean_coordination": 12.16, "mean_bond_length_angstrom": 2.759, "formation_energy_ev_per_atom": -0.014, "bulk_modulus_gpa": 253.451, "shear_modulus_gpa": 61.946, "failures": [], "structure_from_the_learned_potential": {"cubic_cell_side_angstrom": 11.504, "positions_angstrom": {"Ni": [[4.872, 10.21, 7.159], [9.622, 8.248, 7.429], [5.997, 0.495, 8.697], [3.939, 1.058, 4.052], [5.321, 4.303, 0.226]], "Pt": [[3.736, 7.525, 2.827], [8.168, 7.73, 3.578], [7.417, 5.562, 10.547], [5.727, 6.19, 4.244], [1.142, 7.499, 4.114], [11.429, 2.243, 4.395], [9.478, 5.302, 4.435], [7.387, 7.074, 8.213], [2.931, 5.589, 5.049], [2.431, 4.941, 9.965], [7.942, 10.486, 3.373], [11.214, 5.453, 8.877], [9.192, 0.68, 5.242], [6.509, 9.906, 11.499], [8.671, 9.26, 9.716], [7.218, 4.075, 5.736], [2.879, 7.648, 10.256], [4.545, 0.885, 11.123], [6.387, 8.29, 5.959], [1.019, 10.202, 3.701], [1.398, 2.708, 8.602], [7.338, 10.941, 6.658], [8.453, 0.664, 9.735], [2.969, 3.039, 0.597]], "Si": [[6.991, 1.026, 0.154], [9.743, 4.388, 7.077], [3.915, 2.898, 9.795], [8.515, 7.053, 5.903], [9.406, 6.926, 9.61], [6.629, 9.658, 8.616], [3.65, 6.249, 0.553], [0.75, 6.462, 10.977], [3.44, 9.951, 3.323], [0.499, 5.101, 3.948], [8.935, 2.89, 4.386], [0.752, 1.993, 1.716], [0.201, 0.073, 5.529], [10.843, 1.583, 9.393], [4.744, 0.816, 6.239], [8.532, 5.639, 2.109], [1.75, 9.852, 10.486], [7.336, 4.649, 8.102]], "W": [[2.298, 1.93, 6.029], [9.942, 10.778, 7.574], [6.136, 6.291, 1.53], [1.47, 8.155, 1.472], [6.87, 4.017, 3.077], [5.973, 8.831, 2.394], [2.536, 9.434, 8.032], [6.559, 1.451, 4.653], [2.757, 10.799, 5.729], [5.616, 11.372, 2.2], [3.564, 8.189, 5.696], [8.036, 2.016, 7.386], [5.162, 5.745, 6.751], [1.674, 1.012, 10.744], [5.473, 10.413, 4.714], [9.173, 3.446, 9.504], [9.758, 9.512, 5.144], [1.329, 4.971, 1.474], [0.329, 3.482, 11.018], [8.025, 1.475, 2.389], [2.893, 0.617, 1.839], [10.817, 10.779, 10.236], [10.008, 5.301, 11.504], [5.445, 2.857, 7.456], [3.152, 4.178, 7.398], [0.614, 10.83, 1.064], [4.997, 5.32, 9.27], [0.145, 8.438, 8.931], [11.214, 6.59, 6.27], [2.269, 3.113, 3.48], [5.129, 2.418, 2.126], [3.426, 0.733, 8.406], [10.759, 8.425, 0.001], [4.085, 4.786, 2.602], [10.402, 0.318, 2.807], [3.676, 9.71, 0.813], [8.932, 10.631, 0.741], [7.859, 3.504, 0.639], [10.281, 9.145, 2.551], [6.554, 2.846, 9.852], [0.761, 4.208, 6.274], [10.17, 3.549, 2.163], [4.736, 7.868, 8.177], [0.558, 9.049, 6.283], [5.619, 7.55, 10.767], [2.119, 6.681, 7.565], [10.87, 6.573, 2.161], [10.731, 2.077, 7.001], [8.244, 7.761, 0.709], [4.604, 3.428, 4.919], [4.346, 10.06, 9.772], [0.895, 0.01, 8.03], [10.136, 1.538, 0.295]]}}, "structure_relaxed_by_dft": {"cubic_cell_side_angstrom": 11.483, "positions_angstrom": {"Ni": [[4.857, 10.234, 7.144], [9.546, 7.957, 7.492], [5.879, 0.577, 8.719], [4.011, 1.165, 4.131], [5.344, 4.101, 0.226]], "Pt": [[3.746, 7.476, 2.749], [8.146, 7.709, 3.591], [7.409, 5.565, 10.536], [5.787, 6.295, 4.194], [1.226, 7.509, 4.143], [11.393, 2.274, 4.427], [9.511, 5.274, 4.278], [7.266, 7.068, 8.268], [2.879, 5.558, 5.045], [2.424, 4.896, 10.032], [7.962, 10.459, 3.325], [11.225, 5.46, 8.824], [9.225, 0.588, 5.26], [6.441, 10.024, 11.403], [8.578, 9.187, 9.701], [7.333, 4.302, 5.761], [2.826, 7.655, 10.259], [4.644, 0.931, 11.147], [6.436, 8.332, 5.969], [1.234, 10.201, 3.643], [1.352, 2.756, 8.591], [7.327, 11.022, 6.823], [8.411, 0.622, 9.605], [2.954, 2.952, 0.562]], "Si": [[7.106, 1.014, 0.156], [9.684, 4.337, 7.169], [3.941, 2.883, 9.762], [8.3, 6.754, 5.916], [9.36, 6.91, 9.636], [6.531, 9.69, 8.696], [3.597, 6.158, 0.485], [0.743, 6.474, 10.955], [3.649, 9.861, 3.312], [0.531, 5.139, 3.917], [8.963, 2.874, 4.433], [0.767, 1.956, 1.648], [0.219, 0.102, 5.43], [10.903, 1.576, 9.475], [4.821, 0.871, 6.278], [8.505, 5.65, 2.069], [1.658, 9.732, 10.45], [7.294, 4.66, 8.169]], "W": [[2.319, 1.972, 6.014], [9.903, 10.594, 7.588], [6.061, 6.177, 1.41], [1.461, 8.166, 1.538], [6.863, 3.985, 3.051], [6.056, 8.753, 2.239], [2.485, 9.452, 7.926], [6.621, 1.478, 4.639], [2.816, 10.853, 5.646], [5.643, 11.361, 2.224], [3.621, 8.188, 5.65], [8.022, 2.093, 7.292], [5.094, 5.872, 6.693], [1.75, 0.866, 10.663], [5.58, 10.484, 4.745], [9.195, 3.41, 9.572], [9.343, 9.364, 5.328], [1.348, 4.926, 1.487], [0.308, 3.489, 11.037], [8.023, 1.476, 2.426], [2.894, 0.568, 1.94], [10.765, 10.695, 10.159], [10.015, 5.303, 11.48], [5.426, 2.963, 7.402], [3.133, 4.217, 7.432], [0.634, 10.753, 1.044], [4.957, 5.351, 9.241], [0.142, 8.378, 8.804], [11.1, 6.537, 6.166], [2.245, 3.112, 3.437], [5.084, 2.395, 2.181], [3.362, 0.772, 8.35], [10.716, 8.411, 0.014], [4.109, 4.784, 2.576], [10.476, 0.315, 2.811], [3.657, 9.736, 0.801], [8.962, 10.51, 0.746], [7.952, 3.504, 0.621], [10.388, 9.149, 2.795], [6.554, 2.806, 9.812], [0.703, 4.234, 6.271], [10.177, 3.491, 2.144], [4.664, 7.914, 8.149], [0.327, 9.081, 6.167], [5.597, 7.603, 10.7], [2.095, 6.706, 7.482], [10.838, 6.621, 2.131], [10.664, 2.034, 7.051], [8.166, 7.814, 0.748], [4.675, 3.597, 4.913], [4.203, 10.137, 9.742], [0.856, 0.014, 7.913], [10.083, 1.367, 0.326]]}}, "run_times": ["tight r²SCAN relaxation in our DFT code, 6 runs (100 atoms): 39 to 104 s each on 16 vCPUs (AMD EPYC, Intel Xeon).", "r²SCAN relaxations in our DFT code at a strain of each sign, 24 runs (100 atoms): 79 to 280 s each on 16 vCPUs (AMD EPYC, Intel Xeon)."]}